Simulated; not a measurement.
{"formula": "SiO2", "space_group": "C2/m", "property": "band gap", "method": {"name": "HSE06, without phonons or spin–orbit coupling, but for the values that name the coupling", "program": "dft"}, "notes": ["HSE06's band edges were sought on its k-mesh, at points where the ground state's bands lie at or near their edges, and where its own levels pointed to a narrower gap. So a place that symmetry doesn't fix is usually taken from those bands, and is only rough.", "Coordinates of k are in the reciprocal axes of the conventional cell."], "caution": "The crystal's structure or ground state is in some doubt; see the notes after the results.", "structure": {"cell": {"a": 9.624, "b": 30.754, "c": 7.356, "beta": 91.68}, "sites": [["Si", "4g", 0, 0.0808, 0], ["Si", "8j", 0.0089, 0.2294, 0.2857], ["Si", "8j", 0.1208, 0.0496, 0.3689], ["Si", "8j", 0.1602, 0.378, 0.5269], ["Si", "8j", 0.1898, 0.1525, 0.8323], ["Si", "8j", 0.1967, 0.3014, 0.8208], ["O", "4h", 0, 0.0666, 0.5], ["O", "4h", 0, 0.2384, 0.5], ["O", "4h", 0, 0.3921, 0.5], ["O", "4i", 0.1624, 0, 0.419], ["O", "8j", 0.0643, 0.0507, 0.1605], ["O", "8j", 0.0635, 0.1835, 0.7638], ["O", "8j", 0.0654, 0.2691, 0.8203], ["O", "8j", 0.1241, 0.1101, 0.9241], ["O", "8j", 0.1684, 0.2272, 0.2272], ["O", "8j", 0.174, 0.339, 0.6715], ["O", "8j", 0.2127, 0.3225, 0.0204], ["O", "8j", 0.2178, 0.3617, 0.3354], ["O", "8j", 0.2458, 0.4196, 0.6018]], "relaxed_in": "r²SCAN", "starting_structure": "a calculated one from the Materials Project"}, "values": {"band_gap_eV": 7.53, "gap_type": "indirect", "valence_top_at": "near k = (0.33, 0, −0.5)", "conduction_bottom_at": "Γ", "least_direct_gap_eV": 7.59, "least_direct_gap_at": "Γ", "band_gap_with_spin_orbit_eV": 7.53}, "measured": ["Measured on SiO2 (phase not stated): band gap 9.0 eV (indirect).", "Measured on SiO2 (phase not stated): band gap 8.6 eV.", "Measured on SiO2 (P42/mnm): optical gap 8.75 eV (single crystal, 290 K, optical absorption threshold).", "Measured on SiO2 (P3221): optical gap 8.5 eV (the onset of absorption, not the exciton's peak, at 80 K, by optical absorption, on a single crystal)."], "ground_state": {"method": "r²SCAN", "program": "dft", "energy_above_hull_meV_per_atom": 15, "band_gap_eV": 6.43, "magnetic_order": "none"}, "notes_on_the_results": {"notes": ["Spin–orbit coupling doesn't change the gap in r²SCAN on this structure, and so is taken not to change HSE06's.", "The remaining notes are on the crystal's structure and ground state.", "The crystal lies 15 meV per atom above another structure of this formula, a measured one (COD 9005017) in space group P3_221."], "on_the_method": {"known_error": "In our tests on 19 crystals other than halides to which it gave over 6 eV, HSE06 missed the measured gap, mostly an edge of absorption, by 0.65 eV on average, and was usually too narrow."}}, "run_times": {"this_property": ["HSE06 single point with band energies (66 atoms, 6 k-points, bands at 5 k-points): 47 s on 32 vCPUs (AMD EPYC).", "r²SCAN+SOC single point with band energies (66 atoms, 10 k-points, with a search for the band edges over many further k-points): 56 s on 16 vCPUs (AMD EPYC).", "Together these used 40 vCPU-minutes.", "Of these, the runs added for a study of the band edges with spin–orbit coupling (methods run: r²SCAN+SOC) used 15 vCPU-minutes.", "A calculation may also rest on runs that weren't added for it."]}}